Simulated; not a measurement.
{"material": "amorphous Mg₀.₈Hf₀.₂O₁.₂ on Si", "family": "amorphous insulators on silicon, germanium and other cubic channels", "design": {"channel": "Si", "host": "Mg", "guest": "Hf", "share": 0.2, "nitrogen": 0}, "what": "one cell of amorphous Mg₀.₈Hf₀.₂O₁.₂", "formula": "Hf11Mg44O66", "method": "Quenched from the melt with the learned potential PET-MAD, which also gave the vibrations, and relaxed with its cell in r²SCAN (our DFT code). The gap with vibrations is from one snapshot, so its difference from the gap at rest is noisy. A gap is at Γ. It passes over one filled level for every 20 anions, and up to as many empty ones that are spread over fewer than ten atoms. The optical permittivity is from r²SCAN in VASP.", "check_against_measurements": {"summary": "This method failed its check, against internal photoemission from one group on 12 channels and photoemission from seven groups on silicon. Between channels, a change in the insulator's conduction edge over the channel's valence edge was 0.68 eV off (root mean square), where 0.5 was allowed and predicting no change gives 0.70. A change of insulator was 0.69 eV off for electrons, against 0.64, and 0.87 for holes, against 0.92. Without silica, both were about twice as far off as predicting no change. Against internal photoemission, the conduction edges of insulators other than silica lay 0.5 eV too low on silicon, on average, and 0.5 eV too high on germanium. Barriers for holes were 0.7 eV too high on average, and Al₂O₃'s and HfO₂'s on silicon 0.9 to 2.3 eV too high. Nine of the alloy channels weren't compared, SiGe among them. The channel's gap, which the barrier for electrons subtracts, is unchecked, as are the density, the permittivity and the bonds.", "properties": {}}, "caveats": ["By our own rule, a cell is partly crystallised if its cations' strongest Bragg peak is over half a perfect crystal's. Glassy ones have 0.15 to 0.4 of it, and some lie between.", "The hybrid's gaps of these glasses can miss those of real films by about 2 eV either way. Silica's is 9.9 eV against a measured 8.9 (Afanas'ev and Stesmans, 2000)."], "quench_ps": 14.1, "partly_crystallised": false, "density_g_cm3": 4.72, "optical_permittivity_zz": 3.186, "gap_ev": {"r2scan": 3.703, "hse06": 4.66, "dielectric_dependent_pbe0": 5.99, "dielectric_dependent_pbe0_with_vibrations": 5.515}, "cations": {"Hf": {"anions_around": 5.727, "median_bond_angstrom": 2.083}, "Mg": {"anions_around": 4.636, "median_bond_angstrom": 2.032}}, "largest_force_left_ev_angstrom": 0.021, "structure_from_learned_potential": {"lattice_angstrom": [[11.297, 0.0, 0.0], [0.0, 11.297, 0.0], [0.0, 0.0, 11.297]], "sites_fractional": [["O", 0.899, 0.9375, 0.5393], ["Hf", 0.7029, 0.664, 0.3646], ["O", 0.3879, 0.0883, 0.9931], ["O", 0.9753, 0.1777, 0.6949], ["Mg", 0.0061, 0.0323, 0.3985], ["O", 0.788, 0.3887, 0.4056], ["Hf", 0.7865, 0.2103, 0.704], ["Mg", 0.2803, 0.1021, 0.6098], ["O", 0.0978, 0.4439, 0.5809], ["Hf", 0.885, 0.6868, 0.7845], ["Mg", 0.0912, 0.5849, 0.4934], ["O", 0.7296, 0.7718, 0.7338], ["O", 0.9395, 0.0222, 0.0801], ["Mg", 0.6462, 0.3779, 0.2987], ["O", 0.2896, 0.4957, 0.7532], ["O", 0.1966, 0.2219, 0.9325], ["O", 0.4659, 0.7379, 0.637], ["O", 0.9344, 0.796, 0.1502], ["Mg", 0.502, 0.5436, 0.9487], ["Mg", 0.4878, 0.0632, 0.1283], ["O", 0.6578, 0.345, 0.6708], ["O", 0.4516, 0.1265, 0.5854], ["O", 0.8909, 0.3479, 0.6244], ["O", 0.6761, 0.812, 0.2347], ["O", 0.3951, 0.096, 0.2926], ["Mg", 0.1472, 0.7868, 0.8426], ["Mg", 0.988, 0.4714, 0.7123], ["Mg", 0.2628, 0.7104, 0.3449], ["Hf", 0.5093, 0.7463, 0.1834], ["Hf", 0.236, 0.0496, 0.9166], ["Mg", 0.0286, 0.2205, 0.8656], ["Mg", 0.2404, 0.3213, 0.787], ["O", 0.9815, 0.8479, 0.78], ["Hf", 0.891, 0.4323, 0.262], ["Mg", 0.4538, 0.4202, 0.7257], ["Mg", 0.771, 0.92, 0.4196], ["O", 0.5593, 0.9613, 0.789], ["Mg", 0.6879, 0.4405, 0.8168], ["O", 0.1746, 0.8992, 0.9961], ["Mg", 0.5499, 0.2701, 0.5507], ["O", 0.5777, 0.6779, 0.0327], ["O", 0.1289, 0.0128, 0.5598], ["O", 0.6686, 0.0653, 0.084], ["Mg", 0.7777, 0.1976, 0.4038], ["O", 0.8165, 0.0304, 0.7683], ["Mg", 0.0725, 0.9229, 0.1431], ["O", 0.0948, 0.7543, 0.4465], ["Mg", 0.9211, 0.9634, 0.9141], ["O", 0.5926, 0.2261, 0.3816], ["Mg", 0.6783, 0.0277, 0.9008], ["Mg", 0.4524, 0.5306, 0.431], ["Mg", 0.367, 0.4753, 0.1645], ["O", 0.5547, 0.548, 0.7887], ["O", 0.9514, 0.1898, 0.4279], ["O", 0.0616, 0.0471, 0.8485], ["Mg", 0.7669, 0.4527, 0.5722], ["Mg", 0.2908, 0.9509, 0.2813], ["O", 0.7723, 0.2895, 0.1929], ["O", 0.8488, 0.7546, 0.3927], ["O", 0.4152, 0.8869, 0.1531], ["O", 0.8943, 0.2581, 0.9756], ["O", 0.8949, 0.509, 0.1002], ["O", 0.2901, 0.3193, 0.1936], ["Mg", 0.9613, 0.6573, 0.0404], ["Mg", 0.1459, 0.4141, 0.2477], ["O", 0.2841, 0.6946, 0.928], ["O", 0.2405, 0.7914, 0.6945], ["O", 0.4113, 0.2789, 0.8159], ["Mg", 0.2637, 0.3966, 0.5332], ["Mg", 0.4823, 0.81, 0.4837], ["O", 0.8176, 0.5247, 0.7478], ["Mg", 0.5177, 0.0698, 0.434], ["Mg", 0.2702, 0.7734, 0.082], ["Mg", 0.0042, 0.3966, 0.0232], ["O", 0.1702, 0.7966, 0.2224], ["O", 0.9739, 0.6403, 0.6312], ["O", 0.6746, 0.1999, 0.8613], ["O", 0.6712, 0.59, 0.5198], ["Mg", 0.0126, 0.7249, 0.2921], ["O", 0.7673, 0.8962, 0.9692], ["O", 0.1326, 0.0364, 0.2718], ["Hf", 0.796, 0.9287, 0.1452], ["Mg", 0.2118, 0.1907, 0.2825], ["O", 0.2055, 0.25, 0.6356], ["Mg", 0.9452, 0.7723, 0.532], ["Mg", 0.675, 0.767, 0.9087], ["O", 0.8306, 0.0237, 0.2991], ["O", 0.4384, 0.4066, 0.5526], ["O", 0.6515, 0.4303, 0.9866], ["Mg", 0.7327, 0.5626, 0.0649], ["O", 0.363, 0.4576, 0.9924], ["O", 0.522, 0.6906, 0.3615], ["O", 0.4857, 0.4389, 0.2891], ["O", 0.3591, 0.6499, 0.1923], ["O", 0.7215, 0.1317, 0.5675], ["O", 0.5215, 0.2509, 0.1084], ["O", 0.7224, 0.5424, 0.243], ["O", 0.3304, 0.8593, 0.4236], ["Mg", 0.4706, 0.1213, 0.7715], ["Hf", 0.9916, 0.0021, 0.6821], ["Hf", 0.0454, 0.277, 0.547], ["Mg", 0.4053, 0.8681, 0.7402], ["O", 0.0124, 0.3178, 0.1945], ["O", 0.1403, 0.5077, 0.0845], ["O", 0.8102, 0.665, 0.9468], ["O", 0.2826, 0.5847, 0.4742], ["O", 0.3155, 0.0194, 0.7625], ["O", 0.0226, 0.5405, 0.3272], ["O", 0.1723, 0.3102, 0.4039], ["Mg", 0.9184, 0.1841, 0.1375], ["Hf", 0.2088, 0.5366, 0.9227], ["O", 0.6145, 0.9198, 0.4893], ["Mg", 0.3713, 0.272, 0.9979], ["Hf", 0.6822, 0.2578, 0.0362], ["Mg", 0.6137, 0.6564, 0.6697], ["Mg", 0.201, 0.8543, 0.5395], ["Mg", 0.4455, 0.2665, 0.27], ["Mg", 0.687, 0.9447, 0.6613], ["Mg", 0.3175, 0.6395, 0.6537], ["O", 0.078, 0.4023, 0.8523], ["O", 0.047, 0.6457, 0.8863]]}, "structure_after_r2scan": {"lattice_angstrom": [[11.207, -0.133, 0.051], [-0.133, 11.477, 0.092], [0.051, 0.092, 11.186]], "sites_fractional": [["O", 0.8992, 0.938, 0.5356], ["Hf", 0.7057, 0.6648, 0.3625], ["O", 0.3856, 0.0879, 0.9943], ["O", 0.9726, 0.1765, 0.6942], ["Mg", 0.0037, 0.0366, 0.399], ["O", 0.7885, 0.3903, 0.4077], ["Hf", 0.783, 0.2077, 0.6979], ["Mg", 0.2773, 0.1084, 0.6136], ["O", 0.0954, 0.4444, 0.5789], ["Hf", 0.8854, 0.6825, 0.7835], ["Mg", 0.0883, 0.5866, 0.494], ["O", 0.7305, 0.7687, 0.7329], ["O", 0.9415, 0.0227, 0.0777], ["Mg", 0.6459, 0.382, 0.2986], ["O", 0.2877, 0.4977, 0.7503], ["O", 0.1911, 0.2178, 0.9374], ["O", 0.469, 0.7395, 0.6395], ["O", 0.9343, 0.7984, 0.148], ["Mg", 0.5129, 0.5344, 0.9508], ["Mg", 0.4891, 0.0643, 0.1283], ["O", 0.6573, 0.3415, 0.6658], ["O", 0.449, 0.1312, 0.5864], ["O", 0.8901, 0.347, 0.6275], ["O", 0.6759, 0.8139, 0.2366], ["O", 0.3929, 0.0961, 0.2936], ["Mg", 0.1483, 0.7874, 0.8409], ["Mg", 0.9886, 0.4687, 0.7164], ["Mg", 0.2596, 0.7125, 0.3465], ["Hf", 0.509, 0.7448, 0.1825], ["Hf", 0.2332, 0.0501, 0.9168], ["Mg", 0.0228, 0.2151, 0.871], ["Mg", 0.2368, 0.3217, 0.7934], ["O", 0.9814, 0.8465, 0.7762], ["Hf", 0.8933, 0.4343, 0.2626], ["Mg", 0.4497, 0.4215, 0.725], ["Mg", 0.7696, 0.9221, 0.4174], ["O", 0.556, 0.9618, 0.7889], ["Mg", 0.6862, 0.4302, 0.8142], ["O", 0.1731, 0.8975, 0.993], ["Mg", 0.5436, 0.276, 0.5477], ["O", 0.5777, 0.6726, 0.0343], ["O", 0.1292, 0.0161, 0.5585], ["O", 0.6722, 0.0662, 0.0842], ["Mg", 0.7754, 0.2022, 0.3983], ["O", 0.8132, 0.0277, 0.7662], ["Mg", 0.0724, 0.9239, 0.1424], ["O", 0.0961, 0.7553, 0.4473], ["Mg", 0.921, 0.9553, 0.914], ["O", 0.5883, 0.2312, 0.3807], ["Mg", 0.6773, 0.0279, 0.8999], ["Mg", 0.4477, 0.5316, 0.423], ["Mg", 0.3598, 0.4776, 0.16], ["O", 0.5582, 0.541, 0.787], ["O", 0.951, 0.1918, 0.4272], ["O", 0.0584, 0.046, 0.8472], ["Mg", 0.7701, 0.4538, 0.5726], ["Mg", 0.2905, 0.9486, 0.2796], ["O", 0.7711, 0.2883, 0.1997], ["O", 0.8502, 0.7598, 0.3909], ["O", 0.4192, 0.8849, 0.1519], ["O", 0.89, 0.255, 0.984], ["O", 0.9003, 0.5091, 0.0973], ["O", 0.2922, 0.3136, 0.1887], ["Mg", 0.9619, 0.6611, 0.0407], ["Mg", 0.1495, 0.4052, 0.2503], ["O", 0.2851, 0.6978, 0.9273], ["O", 0.2417, 0.7918, 0.6915], ["O", 0.4082, 0.2789, 0.8161], ["Mg", 0.2623, 0.4014, 0.5367], ["Mg", 0.4837, 0.8091, 0.4821], ["O", 0.8204, 0.5198, 0.7558], ["Mg", 0.5179, 0.0729, 0.4377], ["Mg", 0.2711, 0.7758, 0.0811], ["Mg", 0.0073, 0.3942, 0.0263], ["O", 0.1715, 0.8014, 0.2225], ["O", 0.9713, 0.6378, 0.6276], ["O", 0.6742, 0.1991, 0.8589], ["O", 0.6787, 0.5916, 0.5205], ["Mg", 0.0117, 0.7285, 0.2927], ["O", 0.7615, 0.8961, 0.9703], ["O", 0.1317, 0.0364, 0.2714], ["Hf", 0.7946, 0.9307, 0.1443], ["Mg", 0.2201, 0.1851, 0.2876], ["O", 0.2026, 0.2531, 0.6403], ["Mg", 0.9452, 0.7746, 0.5326], ["Mg", 0.6755, 0.7654, 0.9091], ["O", 0.8312, 0.0292, 0.2956], ["O", 0.4377, 0.4111, 0.5499], ["O", 0.6568, 0.4265, 0.988], ["Mg", 0.737, 0.5596, 0.0637], ["O", 0.3657, 0.4568, 0.9875], ["O", 0.5239, 0.6888, 0.3631], ["O", 0.4845, 0.4409, 0.2822], ["O", 0.3566, 0.6502, 0.196], ["O", 0.7209, 0.1305, 0.5613], ["O", 0.5244, 0.2464, 0.1065], ["O", 0.7272, 0.5437, 0.2437], ["O", 0.3328, 0.8585, 0.4227], ["Mg", 0.4695, 0.1234, 0.7749], ["Hf", 0.9879, 0.0038, 0.681], ["Hf", 0.0446, 0.2788, 0.5478], ["Mg", 0.4043, 0.8689, 0.7405], ["O", 0.0105, 0.3188, 0.1972], ["O", 0.1525, 0.5027, 0.0889], ["O", 0.8118, 0.67, 0.9491], ["O", 0.2816, 0.5861, 0.4734], ["O", 0.3132, 0.0188, 0.763], ["O", 0.0223, 0.5434, 0.328], ["O", 0.178, 0.3087, 0.4048], ["Mg", 0.9182, 0.1789, 0.1497], ["Hf", 0.2126, 0.5393, 0.9219], ["O", 0.6123, 0.9237, 0.4894], ["Mg", 0.3692, 0.2705, 0.0033], ["Hf", 0.69, 0.2554, 0.0369], ["Mg", 0.6133, 0.6545, 0.669], ["Mg", 0.2008, 0.8599, 0.5381], ["Mg", 0.4477, 0.2672, 0.2655], ["Mg", 0.6842, 0.9415, 0.662], ["Mg", 0.3172, 0.6432, 0.6505], ["O", 0.0789, 0.4012, 0.857], ["O", 0.0486, 0.6442, 0.8853]]}, "run_times": ["r²SCAN and HSE06 on the channel's crystal in our DFT code (8 atoms): 26 s on 16 vCPUs (Intel Xeon).", "melt, quench and vibrations of the glass with PET-MAD, 6 runs (121 atoms): 2,111 to 2,794 s each on 4 vCPUs (AMD EPYC).", "r²SCAN relaxation of the glass in our DFT code, 6 runs (121 atoms): 128 to 686 s each on 16 vCPUs (AMD EPYC, Intel Xeon).", "levels of the glass in our DFT code, once with HSE06 and twice with dielectric-dependent PBE0, 6 runs (121 atoms): 360 to 688 s each on 16 vCPUs (AMD EPYC, Intel Xeon).", "melt and quench of the insulator on the channel with PET-MAD, 10 runs (236 atoms): 1,014 to 1,491 s each on 16 vCPUs (AMD EPYC).", "r²SCAN relaxation of the stack in our DFT code, 10 runs (236 atoms): 115 to 279 s each on 16 vCPUs (AMD EPYC, Intel Xeon)."]}